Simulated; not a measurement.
{"title": "F₂ breaking the last Si–Si back bond of (*Si)SiF₃, on Si(110), with one F on each top Si atom (after 2 F₂)", "sort": "cleavage of the last back bond", "process": "chemical etching, by neutral molecules or atoms in a vacuum, with no ions, light or solvent", "equation": "(*Si)SiF₃ + F₂(g) → *SiF + SiF₄(g)", "notation": "A star marks an atom that is bound to the rest of the solid, a dot a dangling bond, and (g) one molecule or atom in the gas.", "surface": "Si(110), with one F on each top Si atom. It was made from the H-ended face, with F in place of each H. The surface had already been through (*Si)(*SiF)₂SiF + F₂(g) → (*Si)(*SiF)SiF₂ + *SiF₂. Then came (*Si)(*SiF)SiF₂ + F₂(g) → (*Si)SiF₃ + *SiF₂. Each earlier step gave the lowest such product that a search found, whatever its barrier.", "molecules": ["F₂, fluorine"], "series": [{"series": "A molecule breaks one of a surface atom's bonds (the proton's relay: none; the surface: Si(110), with one F on each top Si atom; the site: 1; the bond: to *Si (a back bond); the atom's end groups: F₃; the atom's bonds to the solid: 1; the earlier steps: 2 × F₂)", "what_changes": "the etchant", "here": "F₂"}, {"series": "A molecule breaks one of a surface atom's bonds (the etchant: F₂; the proton's relay: none; the atom's end groups: F₃; the atom's bonds to the solid: 1; the earlier steps: 2 × F₂; the kind of bond: one to the solid)", "what_changes": "the surface and its site", "here": "Si(110), with one F on each top Si atom; site 1; (*Si)SiF₃; bond to *Si (a back bond)"}, {"series": "A molecule breaks one of a surface atom's bonds (the etchant: F₂; the proton's relay: none; the surface: Si(110), with one F on each top Si atom; the site: 1; the atom's end groups at first: F; the kind of bond: one to the solid; the earlier steps' gas: F₂)", "what_changes": "the number of earlier steps on that atom, and where an atom has unlike bonds the one that breaks", "here": "2, (*Si)SiF₃, bond to *Si (a back bond)"}], "method": {"slab": "The slab was cut from the bulk crystal, with 5 atomic layers and an H-capped back. The lowest layer and its H are held. For this record DFT relaxed all but the 24 held atoms of the slab's 88 (Si₆₀H₁₂F₁₆), in a periodic cell of 11.53 by 10.87 Å at 90° (1.25 nm²) that is 22.5 Å high. The cell's sides and the held atoms' places were set beforehand, with our DFT code, another plane-wave PAW code.", "dft": "Plane-wave PAW DFT in VASP 6.6.1, with a cutoff of 500 eV, a 2×2 mesh of k-points shifted from Γ by 0.5 and 0.5 of a step, Gaussian smearing of 0.01 eV and a dipole correction. Each gas is one molecule in a box, at the same cutoff. The PAW datasets are VASP's F_GW_new, H_GW and Si, whose projectors are applied in real space on slabs. Structures were converged on r²SCAN+rVV10's own forces, to 0.03 eV/Å unless a doubt says otherwise, by our optimiser, in which a learned potential only chooses the next point. Each energy is then a single point from a fresh start, with its total moment held at a whole number. Where a closed shell on a slab had orbitals that polarise easily, or a narrow gap, a start with opposed moments was tried too, and a triplet if that won, if the gap was narrow or, in r²SCAN+rVV10, if one atom had filled and empty levels close together. A molecule with a small gap was tried at other total moments. Other methods began from r²SCAN+rVV10's moments, and on a slab kept an open shell's total. The lowest state is given, and that search can miss a lower one. The values in HSE06-D3(BJ), rev-vdW-DF2 and RPBE are such single points on r²SCAN+rVV10's structures, and not those methods' own minima or saddles. RPBE has no dispersion term, so can put a state that dispersion binds, as it does a large adsorbed molecule, far too high. Short launches in RPBE start each run, seed its spins, and print the charges of r²SCAN+rVV10's orbitals, which they then hold still. Their energies and forces, of which VASP can warn, aren't used. HSE06's exact exchange is on VASP's coarser grid (PRECFOCK = Fast), which by an estimate puts about 1% of such cases off by 0.02 to 0.05 eV, or over 10% of a small value.", "search": "Paths were searched with the potential PET-MAD (PET-MAD-S 1.6, learned from r²SCAN without spin), with D3(BJ) added. From 1 choice of reacting atoms it relaxed 80 poses with the bonds half made, tried to climb from 16 of them to saddles, and drove the bonds from 26 other starts, and found 0 paths. A path, or another reaction altogether, may exist. Beside those counts, a second search from 40 new starts, with another learned potential, offered DFT no further path. Paths that begin after some other reaction were refused. That was so for 2 of the first search's tries, so another reaction may come first. The lowest product was also sought by a second search, from new starts. A further try sought open lines along which to lead the etchant to the bond, but none looked promising in PET-MAD, so DFT followed none.", "zero_point_terms": "They are harmonic, from the vibrations of 10 atoms at and around the reacting bonds, with all the others held. DFT's are from central differences of 0.03 Å, which soften the turning of an X–H, so that a free H₂'s or HF's reads up to about 200i cm⁻¹. "}, "known_errors": ["Where 17 saddles from the same search were set against experiments, mostly for small molecules on silicon and metals, r²SCAN+rVV10's energy from the gas was off by 0.38 eV on average (70% of their mean size), and too low in 16. Against seven measured activation energies of eliminations from silanes, halodisilanes and germanes in the gas, r²SCAN+rVV10 with zero-point terms was off by 0.18 eV on average (8%), and missed our mark on the changes between like reactions (0.28 eV off, or about 100% of their mean size). On those molecules ωB97M-V (7%) and CCSD(T) (5%) met our marks. The highest step of one atom's removal didn't predict the measured activation energies of eight whole etches of Si and SiO₂, and missed our mark. Three of those, all by halogens or their atoms, had a stage for which no path to a stable product was found, and the other five were off by 0.8 eV on average (about 80%). These checks, and any counts of repeated searches, are from calculations in our DFT code, another code. The quickest 26 of 28 steps that were searched afresh in both codes had the same sort of outcome, though in one a search found only a part of the path. Their r²SCAN+rVV10 barriers and other energies differed by a mean 0.018 eV (under 2%), and by at most 0.05 eV but for two reaction energies (0.13 and 0.28 eV), whose searches probably found different products. The other 2 weren't compared.", "In a random 44 steps with a whole barrier, a harder search from another seed moved that by a mean 0.04 eV (3%), and lowered no highest saddle by over 0.05 eV, but in two it found only a barrier 0.3 or 0.5 eV (5 or 48%) higher. Of eight with a partial or stray path, it lowered one by 1.05 eV (75% of those barriers' mean). Of 11 with no barrier, it gave a saddle in one. ", "Energies are electronic ones, extrapolated to no smearing, with no zero-point, thermal or entropy terms and no spin–orbit coupling. They hold for this slab and coverage, and the slab's size wasn't varied for this case.", "A surface that earlier steps prepared may not be in its lowest form. ", "The earlier steps leave the group in a pit, where its neighbours' new atoms can press on it, and its leaving relieves that strain. "], "doubts": ["In this step both of the molecule's halves form new bonds. A step in which one atom is taken and the rest escapes as a radical wasn't searched, and may be easier."], "reacting_bonds": {"mechanism_searched": "The reacting Si atom gains F, and the Si atom from which it parts gains F.", "where_the_product's_search_began": "directly", "bonds_to_form": ["Si49–F89", "Si46–F90"], "bonds_to_break": ["F89–F90", "Si49–Si46"]}, "outcome": "No path for this step was found, so the barrier is unknown. The search ended thus: “The search with the potential found no path.” The product is the lowest that a separate search with the potential found, relaxed by DFT.", "values": [{"quantity": "barrier", "definition": "No path was found.", "eV": null}, {"quantity": "reaction energy", "definition": "The energy of the products apart less that of the reactants apart. It's negative where the step releases energy.", "eV": {"r²SCAN+rVV10": -8.96, "HSE06-D3(BJ)": -8.85, "rev-vdW-DF2": -8.66, "RPBE": -9.61}, "agreement": "The slab's 3 methods with dispersion agree on the sign, and span 0.30 eV, or 3% of r²SCAN+rVV10's value. RPBE, without dispersion, has the same sign as r²SCAN+rVV10.", "zero_point_term_to_add_eV": {"r²SCAN+rVV10": 0.05}}], "states": {"about": "All of these are r²SCAN+rVV10's, unless a key names another method. An atom's number is its place in the cell, and a bonded neighbour is any atom within about 1.3 times the sum of the covalent radii, which at a saddle can be a mere contact. A slab's gap and edges are those of the whole thin slab at its k-points, surface states and underside included, so they aren't the material's own. Those points omit Γ, so they can overstate even the slab's gap, and serve only to compare states. Where a molecule has no bound empty level, its LUMO is a state of its box. The dipole is the whole cell's, and is positive where its positive end is on top. Bader's charges are left out where their basins were doubtful, and on a slab with covalent bonds between like atoms, where their signs can mislead. Hirshfeld's are on another scale, and are usually several times smaller. ", "in_order": [{"state": "the surface before the step", "is": "a minimum", "lengths_Å": {"Si49–Si46": 2.35}, "bonded_neighbours_Å": {"Si46": "Si39 2.34, Si37 2.35, Si49 2.35, Si28 2.41", "Si49": "F87 1.58, F85 1.58, F73 1.59, Si46 2.35"}, "hirshfeld_charges_e": {"Si46": 0.0, "Si49": 0.46}, "gap_eV": {"r²SCAN+rVV10": 2.02, "HSE06-D3(BJ)": 2.46}, "band_edges_from_the_vacuum_eV": {"r²SCAN+rVV10": {"highest_filled": -7.05, "lowest_empty": -5.03}, "HSE06-D3(BJ)": {"highest_filled": -7.42, "lowest_empty": -4.96}}, "dipole_e_Å": -1.24}, {"state": "the arriving gas", "is": "a molecule of F₂", "lengths_Å": {"F89–F90": 1.4}, "bonded_neighbours_Å": {"F89": "F90 1.40", "F90": "F89 1.40"}, "hirshfeld_charges_e": {"F89": 0.0, "F90": 0.0}, "homo_lumo_gap_eV": {"r²SCAN+rVV10": 4.66, "HSE06-D3(BJ)": 7.13}}, {"state": "the surface after the step", "is": "a minimum", "lengths_Å": {"Si46–F90": 1.62}, "bonded_neighbours_Å": {"Si46": "F90 1.62, Si37 2.33, Si28 2.34, Si39 2.36", "F90": "Si46 1.62"}, "hirshfeld_charges_e": {"Si46": 0.17, "F90": -0.16}, "gap_eV": {"r²SCAN+rVV10": 2.0, "HSE06-D3(BJ)": 2.45}, "band_edges_from_the_vacuum_eV": {"r²SCAN+rVV10": {"highest_filled": -7.06, "lowest_empty": -5.06}, "HSE06-D3(BJ)": {"highest_filled": -7.44, "lowest_empty": -4.99}}, "dipole_e_Å": -1.26}, {"state": "the leaving gas", "is": "a molecule of SiF₄", "lengths_Å": {"Si49–F89": 1.56}, "bonded_neighbours_Å": {"Si49": "F87 1.56, F85 1.56, F73 1.56, F89 1.56", "F89": "Si49 1.56"}, "hirshfeld_charges_e": {"Si49": 0.7, "F89": -0.17}, "homo_lumo_gap_eV": {"r²SCAN+rVV10": 10.5, "HSE06-D3(BJ)": 11.51}}]}, "structures": {"about": "Positions in Å of the reacting groups and the atoms that hold them, with the vacuum along +z. The minima and saddles are r²SCAN+rVV10's. The slab is periodic in its plane, so two bonded atoms may be printed a cell apart.", "the surface before the step": "Si28 5.77 4.06 11.18; Si37 3.80 1.26 12.99; Si39 7.71 1.22 12.96; Si46 5.78 2.53 13.05; Si49 5.74 2.86 15.38; F73 5.80 1.40 16.00; F85 6.85 3.60 16.23; F87 4.33 3.36 15.88", "the surface after the step": "Si28 5.77 4.08 10.99; Si37 3.82 1.27 12.90; Si39 7.69 1.38 13.00; Si46 5.71 2.65 12.84; F90 5.48 3.65 14.09"}, "run_times": ["r²SCAN+rVV10 relaxation in VASP, with the learned potential PET-MAD choosing the steps, 2 runs (84 atoms): 562 to 653 s each on 16 vCPUs (AMD EPYC).", "r²SCAN+rVV10 single point in VASP, after a rough start in RPBE, 15 runs (84 to 90 atoms): 221 to 426 s each on 32 vCPUs (AMD EPYC, Intel Xeon).", "search for the lowest product with the learned potential PET-MAD and D3(BJ), 4 runs (86 to 90 atoms): 153 to 325 s each on 16 vCPUs (AMD EPYC, Intel Xeon).", "r²SCAN+rVV10 relaxation of a molecule in VASP, with the learned potential PET-MAD choosing the steps, 3 runs (2 to 5 atoms): 110 to 136 s each on 8 vCPUs (AMD EPYC).", "r²SCAN+rVV10 single point of a molecule in VASP, after a rough start in RPBE, 3 runs (2 to 5 atoms): 82 to 110 s each on 8 vCPUs (AMD EPYC).", "r²SCAN+rVV10 relaxation in VASP, with the learned potential PET-MAD choosing the steps, 13 runs (85 to 90 atoms): 391 to 1,634 s each on 32 vCPUs (AMD EPYC, Intel Xeon).", "relaxations with the learned potential PET-MAD and D3(BJ) (88 atoms): 258 s on 8 vCPUs (AMD EPYC).", "search for the step's paths with the learned potential PET-MAD and D3(BJ), 2 runs (90 atoms): 1,168 to 5,529 s each on 16 vCPUs (AMD EPYC, Intel Xeon).", "starts for a second search with the learned potential PET-MAD and D3(BJ), 2 runs (90 atoms): 153 to 359 s each on 8 vCPUs (AMD EPYC, Intel Xeon).", "searches for saddles and their ends with a learned potential, and not DFT, 2 runs (90 atoms): 78 to 89 s each on one shared H100.", "first guesses at the step's saddles with the learned potential PET-MAD and D3(BJ) (90 atoms): 285 s on 16 vCPUs (AMD EPYC).", "relaxations with a learned potential, and not DFT (85 atoms): 21 s on one shared H100.", "checks of the proposed structures with the learned potential PET-MAD and D3(BJ) (90 atoms): 51 s on 8 vCPUs (AMD EPYC).", "rev-vdW-DF2 single point of a molecule in VASP, after a rough start in RPBE, 2 runs (2 to 5 atoms): 32 to 82 s each on 8 vCPUs (AMD EPYC).", "RPBE single point of a molecule in VASP, after a rough start in RPBE, 2 runs (2 to 5 atoms): 15 to 48 s each on 8 vCPUs (AMD EPYC).", "HSE06-D3(BJ) single point of a molecule in VASP, after a rough start in RPBE, 2 runs (2 to 5 atoms): 27 to 30 s each on 8 vCPUs (AMD EPYC).", "rev-vdW-DF2 single point in VASP, after a rough start in RPBE, 5 runs (85 to 90 atoms): 167 to 299 s each on 16 vCPUs (AMD EPYC, Intel Xeon).", "RPBE single point in VASP, after a rough start in RPBE, 5 runs (85 to 90 atoms): 183 to 318 s each on 16 vCPUs (AMD EPYC, Intel Xeon).", "HSE06-D3(BJ) single point in VASP, after a rough start in RPBE, 5 runs (85 to 90 atoms): 1,221 to 2,082 s each on 32 vCPUs (AMD EPYC, Intel Xeon).", "r²SCAN+rVV10 force constants by finite differences in VASP, 5 runs (85 to 90 atoms): 1,957 to 8,875 s each on 32 vCPUs (AMD EPYC, Intel Xeon).", "r²SCAN+rVV10 force constants by finite differences in VASP, 2 runs (2 to 5 atoms): 323 to 644 s each on 8 vCPUs (AMD EPYC).", "r²SCAN+rVV10 search for saddles and their ends in VASP, with the learned potential PET-MAD choosing the steps (90 atoms): 86,528 s on 32 vCPUs (AMD EPYC).", "search for open lines to the bond with the learned potential PET-MAD and D3(BJ) (90 atoms): 805 s on 16 vCPUs (AMD EPYC)."]}